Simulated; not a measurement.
{"formula": "CaSc2O4", "space_group": "Fd-3m", "property": "point defect", "of": {"defect": "interstitial O"}, "method": {"name": "r²SCAN supercell at one k-point, searched from several starting structures in PBEsol, relaxed in VASP, given its energies by single points in our DFT code, corrected for its size, and set against HSE06's band edges", "program": "VASP 6.6.1 for the supercells' structures, with our DFT code for their energies, our DFT code for the band edges and the permittivity, and pydefect 0.10.1 for the correction", "known_error": "This sort of defect wasn't checked systematically, but donors' levels deeper than 0.1 eV were 0.4 eV from measured ones on average, and anion vacancies' 0.6 eV; formation energies were 0.5 eV off for Schottky and Frenkel pairs, nearly all in halides, and a like calculation of neutral oxygen vacancies was 0.8 eV off. All those tests but the oxygen vacancies' had VASP's energies for the supercells, and not our DFT code's. The cells weren't relaxed again in our DFT code, which would usually change the energies only slightly."}, "notes": ["The remaining notes are on the crystal's structure and ground state.", "The gap in r²SCAN is typically 20 to 30% too narrow, by our tests."], "caution": "Some of these results are doubtful; see the notes after them.", "structure": {"origin_choice": 2, "cell": {"a": 9.068}, "sites": [["Ca", "8a", 0.125, 0.125, 0.125], ["Sc", "16d", 0.5, 0.5, 0.5], ["O", "32e", 0.2662, 0.2662, 0.2662]], "relaxed_in": "r²SCAN", "starting_structure": "a calculated one from the Open Quantum Materials Database"}, "values": {"host_band_gap_eV": 5.57, "stable_charges": [1, 0, -2], "further_charges_may_be_stable": true, "transition_levels": [{"charges": "+1/0", "above_valence_band_eV": 0.91, "below_conduction_band_eV": 4.67}, {"charges": "0/-2", "above_valence_band_eV": 2.77, "below_conduction_band_eV": 2.8}], "formation_energy_with_fermi_level_at_valence_band_top_eV": {"+1": 0.95, "0": 1.85, "-2": 7.39}, "formation_energy_with_fermi_level_in_mid_gap_eV": 1.82, "growth_for_these_energies": {"favours_the_defect": "most", "chemical_potentials_from_elements_at_0_K_eV": {"O": -1.1}, "in_equilibrium_with": ["the phases into which the crystal would decompose, in its place", "O₂ gas at 1000 K and 1 bar"]}, "opposite_growth": {"chemical_potentials_from_elements_at_0_K_eV": {"O": -6.43}, "in_equilibrium_with": ["the phases into which the crystal would decompose, in its place", "elemental Sc", "solid Sc₂O₃ from the Materials Project"], "adds_to_formation_energy_eV": 5.33}, "unpaired_electrons": {"+1": 1, "0": 0, "-2": 0}}, "ground_state": {"method": "r²SCAN", "program": "our DFT code", "energy_above_hull_meV_per_atom": 25, "magnetic_order": "none"}, "notes_on_the_results": {"notes": ["Charges from +2 to −2 were calculated, in a supercell of 84 atoms whose images lie 11.1 Å apart. There, at one mean-value k-point, away from Γ, VASP relaxed 15 defect structures with PBEsol, and then, with r²SCAN, the best at each charge that the defect held. A relaxation stops, often at its first step in the second functional, once it is predicted to gain under 4 meV more in the first or 8 meV in the second, and that gain is counted. One that runs out of steps may have up to 50 meV left. The size correction (after Kumagai and Oba) uses a static permittivity of 16.3.", "Aligned by the mean electrostatic potential, HSE06's valence-band top lies 0.70 eV below r²SCAN's, and its conduction-band bottom 0.55 eV above r²SCAN's, whose gap is 4.32 eV with the supercell's settings. Unless it is said below, a deep level stays put while those edges move, so its depth changes by that edge's shift.", "The formation energies and levels are from single points in our DFT code with r²SCAN, at the same k-point, on the structures that VASP relaxed: the perfect cell's and the defect's at charges of +2, +1, 0, −1 and −2, and also as the trapped hole distorts it. The elements' energies are our DFT code's too, as the chemical potentials are. The structures, the spins, the orbitals that decide which states count and the relaxation that follows a capture are VASP's. So are r²SCAN's own gap and band edges above.", "The level (0/−2) takes more than one electron at once, but there the charge −1 lies 0.00 eV higher with its hole self-trapped (and its self-interaction taken out), so near that a negative U isn't shown.", "At a charge of −2, it has 2 Sc at 1.95 to 2.12 Å and 2 Ca at 2.27 Å, and one O atom has moved 1.3 Å away from it. At a charge of 0, it has 1 O at 1.51 Å, and one O atom has moved 0.9 Å away from it. At a charge of +1, with one unpaired electron and 69% of the atoms' spin on two O, it has 1 O at 1.40 Å, and one O atom has moved 0.9 Å away from it.", "These energies put the crystal 8 meV per atom above its competing phases of other formulas, which is within the functional's error, so it is taken as level with them, which narrows the chemical potentials' range or fixes them. From its element at 0 K, whatever else that would form, it costs 1.10 eV less.", "The following capture's numbers are only for information, and aren't settled, since one of its two states is never stable. At a charge of −1 the defect can capture an electron from the conduction-band bottom, which frees 2.81 eV. The atoms then move, by 3.6 amu^½ Å in mass-weighted distance, and give 1.47 eV to phonons, so the emission peaks at 1.34 eV. Of that relaxation, 0.39 eV is the correction for the cell's size, mostly for the ions' polarisation beyond it. The motion and its forces are only those within the cell. By the forces that set off that motion, the phonons' mean energy is 66 meV, and so the Huang–Rhys factor is 22. That makes the band 0.73 eV wide at half its height in the cold, and 0.79 eV at 300 K. The two states' parabolas cross 0.30 eV up, which is the classical barrier to capture without light. Any error in HSE06's gap passes into these energies. This capture is at the level (−1/−2), 2.76 eV above the valence-band top and 2.81 eV below the conduction-band bottom. That isn't among the levels above, since the state at a charge of −1 misses being stable by 0.00 eV where it comes nearest. In that state the hole traps itself. It is shared by two O, which close from 2.48 to 2.12 Å and hold 39% of its orbital each. Farther out, one O at 2.62 Å moves most, by 0.47 Å. Stiff modes rule the phonons' mean energy, so the Huang–Rhys factor is a lower bound. In our tests in GaN, this method's emission peaks were 0.15 to 0.9 eV too low.", "With the Fermi level at the valence-band top, the formation energy is 2.17 eV at a charge of +2 and 4.62 eV at −1. By these runs those charges are never stable, and in a larger cell the defect may not keep +2.", "O₂ is taken as no richer than at 1000 K and 1 bar, and all else is at 0 K. With the Fermi level less than 1.88 eV below the conduction-band bottom its energy is below zero, so it would form until it had pushed the Fermi level back.", "Each charge's spin was chosen at a k-point that splits degenerate levels, and in PBEsol unless another came close there, so a higher one may be the true one. Only its likeliest places were calculated, so a lower one may have been missed. Only the nearest neighbours are listed, so longer bonds may be left out. HSE06 often makes so wide a gap too narrow, by a few tenths of an eV or, in the widest, by over 2 eV, so levels may lie further from one edge or both than is given, and one just inside the true gap may be missed. The edges' error also passes into the formation energies of charged states, and of those with a shallow or localised carrier.", "The remaining notes are on the crystal's structure and ground state.", "The crystal lies 25 meV per atom above another structure of this formula, a measured one (COD 1528585) in space group Pnma."]}, "run_times": {"this_property": ["Our DFT code, r²SCAN single point (14 atoms, 4×4×4 k-mesh): 6 s on 4 vCPUs (Intel Xeon).", "Our DFT code, HSE06 single point with band energies (14 atoms, 3×3×3 k-mesh, bands at 1 k-point): 11 s on 16 vCPUs (Intel Xeon).", "Our DFT code, r²SCAN single point with band energies (14 atoms, 5×5×5 k-mesh, bands at 4 k-points): 6 s on 4 vCPUs (Intel Xeon).", "Our DFT code, r²SCAN DFPT Γ-point phonons, permittivity and Born charges with their ground state (14 atoms, 4×4×4 k-mesh, further k-points of its own for the field's response): 21 s on 16 vCPUs (AMD EPYC).", "pydefect, finite-size charge corrections, 22 runs: 1 to 3 s each on 4 vCPUs, summing to 46 s.", "Our DFT code, r²SCAN single point, 7 runs (1 k-point): from 22 s (85 atoms) to 48 s (85 atoms, spin-polarised, charged cell) on 4 vCPUs (Intel Xeon), summing to 3.6 min.", "Our DFT code, r²SCAN single point with band energies (14 atoms, 5×5×5 k-mesh, bands at 16 k-points): 6 s on 4 vCPUs (Intel Xeon).", "Its runs, timed or not, include those on the perfect crystal, and any on an element, but not those behind its hull of competing phases."]}}